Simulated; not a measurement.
{"formula": "Tl2AcBiS4", "space_group": "P2/m", "property": "orbital make-up of the electronic states", "method": {"name": "r²SCAN+rVV10, with Löwdin's projections of the states", "program": "our DFT code", "known_error": "In our tests on 61 crystals, our DFT code and VASP agreed within 0.05 eV on a centre and 1 point on a share nine times in ten, but another choice of orbitals often changes a share by 10 to 60% of itself, and typically moves a centre by 0.1 eV, or by 0.3 for an early metal's d and 0.7 for a metal's p."}, "notes": ["Our DFT code projects the states on free atoms' orbitals, made orthogonal by Löwdin's method, and our own script averages over energy, so counts and shares are approximate.", "A shell's centre is the mean energy of the middle 80% of its filled states, over all its element's atoms, and its marks are the means around their 10% and 90% points. Its count includes its share of the bonds, so a formally empty shell has one too.", "Energies are from the valence-band top, and states are counted down to −12 eV, or −17 for Tl 6s, Tl 6p, Bi 6s, Bi 6p, Ac 6d and S 3p. A shell may have gaps between its marks, so its centre is a mean and needn't be a level. Weight in a distant band can pull a mark far out, and the centre too.", "The shares of the highest filled and the lowest empty state are means over any states that are degenerate with them. Those within 0.3 eV can differ, since a flatter band nearby can outweigh that state.", "The rest of the states lies in shells that aren't named, such as most elements' outer s, or in no orbital, as between the atoms. Most metals' empty p shells aren't projected on, so their neighbours' counts and shares take in part of that weight.", "The d shell of Ac is wide enough to take in part of the neighbours' states, so its weight in the filled states can be too high.", "The f shell of Ac is empty in the free atom, so its count is mixed in from other states, and its weight in the filled states depends much on the projection.", "r²SCAN puts the empty f levels of Ac too low, so their share of the lowest empty states can be too high.", "These states are calculated without spin–orbit coupling, which would split Bi 6p and Tl 6p, and could mix or swap the make-up of the band edges.", "The remaining notes are on the crystal's structure and ground state.", "The ground state's two gaps alone don't show whether spin–orbit coupling has inverted the bands.", "Without spin–orbit coupling, the gap in r²SCAN+rVV10 of a compound of Pb, Bi or Po can be far wider than the real one, as it is in PbTe and Bi₂Te₃.", "With spin–orbit coupling a gap in r²SCAN+rVV10 is usually too narrow, unless the bands are inverted, so it needn't be nearer the real one than the gap without."], "structure": {"cell": {"a": 7.352, "b": 4.259, "c": 7.765, "beta": 108.54}, "sites": [["Tl", "1a", 0, 0, 0], ["Tl", "1e", 0.5, 0.5, 0], ["Bi", "1f", 0, 0.5, 0.5], ["Ac", "1g", 0.5, 0, 0.5], ["S", "2m", 0.2278, 0, 0.7119], ["S", "2n", 0.2504, 0.5, 0.285]], "relaxed_in": "r²SCAN+rVV10", "starting_structure": "a calculated one from the Alexandria database"}, "values": {"filled_shells": {"Tl 6s": {"electrons_per_atom": 1.9, "centre_eV": -4.32, "lower_mark_eV": -5.7, "upper_mark_eV": -0.7}, "Tl 6p": {"electrons_per_atom": 0.9, "centre_eV": null, "lower_mark_eV": null, "upper_mark_eV": -1.5}, "Bi 6s": {"electrons_per_atom": 2.0, "centre_eV": -10.14, "lower_mark_eV": -13.1, "upper_mark_eV": -3.2}, "Bi 6p": {"electrons_per_atom": 2.1, "centre_eV": null, "lower_mark_eV": null, "upper_mark_eV": -2.4}, "Ac 6d": {"electrons_per_atom": 1.8, "centre_eV": null, "lower_mark_eV": null, "upper_mark_eV": -1.1}, "Ac 5f": {"electrons_per_atom": 0.5, "centre_eV": -3.24, "lower_mark_eV": -11.1, "upper_mark_eV": -0.9}, "S 3p": {"electrons_per_atom": 4.6, "centre_eV": -2.19, "lower_mark_eV": -4.5, "upper_mark_eV": -0.9}}, "shares_within_0.3_eV_of_the_valence_band_top_percent": {"S 3p": 66, "Tl 6s": 23, "Ac 5f": 5, "Ac 6d": 2, "Tl 6p": 1, "the rest": 4}, "shares_within_0.3_eV_of_the_conduction_band_bottom_percent": {"Bi 6p": 43, "Tl 6p": 26, "S 3p": 11, "Ac 5f": 3, "Tl 6s": 1, "the rest": 16}, "shares_of_the_highest_filled_state_percent": {"S 3p": 68, "Tl 6s": 23, "Ac 5f": 6, "the rest": 3}, "shares_of_the_lowest_empty_state_percent": {"Bi 6p": 44, "Tl 6p": 28, "S 3p": 7, "Ac 5f": 3, "the rest": 18}}, "ground_state": {"method": "r²SCAN+rVV10", "program": "our DFT code", "energy_above_hull_meV_per_atom": 41, "magnetic_order": "none"}, "notes_on_the_results": {"notes": ["Part of Tl 6p lies far down, among the s bands, which pull its lower mark down to −12.7 eV, and can pull its centre too, which comes out at −4.33 eV, so neither is given as a value.", "Part of Bi 6p lies far down, among the s bands, which pull its lower mark down to −11.1 eV, and can pull its centre too, which comes out at −4.18 eV, so neither is given as a value.", "Part of Ac 6d lies far down, among the s bands, which pull its lower mark down to −12.4 eV, and can pull its centre too, which comes out at −4.39 eV, so neither is given as a value."]}, "run_times": {"this_property": ["Our DFT code, r²SCAN+rVV10 single point with density of states (8 atoms, 96 k-points, 832-point k-mesh for the density of states): 32 s on 16 vCPUs (Intel Xeon)."]}}